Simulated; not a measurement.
{"material": "amorphous Si₀.₉Ba₀.₁O₁.₃₈N₀.₃₅ on GaN", "family": "amorphous insulators on GaN and silicon carbide", "design": {"channel": "GaN", "host": "Si", "guest": "Ba", "share": 0.1, "nitrogen": 0.2}, "what": "one cell of amorphous Si₀.₉Ba₀.₁O₁.₃₈N₀.₃₅", "formula": "Ba4N14O57Si37", "method": "Quenched from the melt with the learned potential PET-MAD, which also gave the vibrations, and relaxed with its cell in r²SCAN (our DFT code). The gap with vibrations is from one snapshot, so its difference from the gap at rest is noisy. A gap is at Γ. It passes over one filled level for every 20 anions, and up to as many empty ones that are spread over fewer than ten atoms. The optical permittivity is from r²SCAN in VASP.", "check_against_measurements": {"summary": "Barriers for holes were compared with 18 photoemission values from three groups, mostly of simple oxides on GaN. A change of insulator within one group's values was 0.63 eV off, against 1.03 eV for predicting no change, but among the metal oxides alone it was hardly better than predicting no change. Barriers for electrons failed the same check (1.6 eV off, no better than no change), and oxynitrides, the interface's own dipole and the other properties are unchecked.", "properties": {"barrier for holes": {"bar": "missed, with an error in a change of 0.63 eV, where 0.5 was allowed and predicting no change gives 1.03", "least_change_taken_as_resolved": "0.65 eV"}}, "failed": {"barrier for electrons": "an error in a change of 1.63 eV, against a bar of 0.50 and 1.60 for predicting no change"}}, "known_limit": "Against 12 measured cases on GaN and SiC, ten of this method's conduction edges were within about 0.8 eV, as often high as low. MgO's was about 3 eV too low, and that of an oxide of Al and Ti 1.5 eV too high. So a change in the barrier for electrons between insulators was no better than predicting none.", "caveats": ["By our own rule, a cell is partly crystallised if its cations' strongest Bragg peak is over half a perfect crystal's. Glassy ones have 0.15 to 0.4 of it, and some lie between.", "The hybrid's gaps of these glasses can miss those of real films by about 2 eV either way. Silica's is 9.9 eV against a measured 8.9 (Afanas'ev and Stesmans, 2000), and MgO's barriers on GaN are 2.3 eV for holes and 0.1 for electrons, against a measured 1.2 and 2.8 (Supardan and colleagues, 2019)."], "quench_ps": 13.8, "partly_crystallised": false, "density_g_cm3": 2.676, "optical_permittivity_zz": 2.456, "gap_ev": {"r2scan": 4.189, "hse06": 5.111, "dielectric_dependent_pbe0": 7.283, "dielectric_dependent_pbe0_with_vibrations": 7.083}, "cations": {"Ba": {"anions_around": 6.0, "median_bond_angstrom": 2.841}, "Si": {"anions_around": 3.973, "median_bond_angstrom": 1.642}}, "largest_force_left_ev_angstrom": 0.047, "structure_from_learned_potential": {"lattice_angstrom": [[11.871, 0.0, 0.0], [0.0, 11.871, 0.0], [0.0, 0.0, 11.871]], "sites_fractional": [["O", 0.3398, 0.9274, 0.4798], ["O", 0.7834, 0.1674, 0.5723], ["O", 0.5735, 0.8481, 0.3636], ["O", 0.4769, 0.4134, 0.3645], ["Si", 0.3436, 0.6754, 0.6072], ["Si", 0.8297, 0.2768, 0.1253], ["Si", 0.8498, 0.7052, 0.4698], ["Si", 0.0317, 0.6676, 0.0156], ["O", 0.3977, 0.5599, 0.9432], ["O", 0.0741, 0.8532, 0.6922], ["N", 0.1151, 0.3458, 0.9272], ["Si", 0.5517, 0.342, 0.714], ["O", 0.4375, 0.2442, 0.2319], ["N", 0.7503, 0.9729, 0.458], ["O", 0.7788, 0.5525, 0.7484], ["Si", 0.9536, 0.8805, 0.6309], ["Si", 0.4287, 0.8415, 0.5388], ["O", 0.9455, 0.0114, 0.5906], ["N", 0.3749, 0.7952, 0.9781], ["Si", 0.7947, 0.0447, 0.9712], ["O", 0.0983, 0.9502, 0.0965], ["Si", 0.0705, 0.3733, 0.7874], ["O", 0.6709, 0.3318, 0.4627], ["Si", 0.4674, 0.5577, 0.8184], ["O", 0.5559, 0.8871, 0.5659], ["O", 0.2648, 0.364, 0.3036], ["Si", 0.0395, 0.4131, 0.0338], ["O", 0.7675, 0.7511, 0.8733], ["O", 0.4575, 0.6463, 0.1376], ["O", 0.8612, 0.3807, 0.5878], ["O", 0.1036, 0.289, 0.6889], ["O", 0.141, 0.919, 0.8882], ["O", 0.4262, 0.0395, 0.8685], ["Si", 0.1569, 0.319, 0.2272], ["O", 0.4193, 0.7092, 0.4946], ["N", 0.3706, 0.5852, 0.721], ["N", 0.9946, 0.7491, 0.8918], ["O", 0.4967, 0.3725, 0.5906], ["O", 0.7211, 0.1043, 0.8649], ["Si", 0.6746, 0.2068, 0.9481], ["Si", 0.6921, 0.4389, 0.0148], ["Si", 0.9639, 0.1884, 0.3035], ["O", 0.6031, 0.7477, 0.0046], ["Si", 0.2627, 0.7129, 0.9583], ["O", 0.486, 0.2284, 0.7591], ["N", 0.1487, 0.9586, 0.33], ["O", 0.3154, 0.2179, 0.9277], ["O", 0.7566, 0.7998, 0.1712], ["Si", 0.7194, 0.6233, 0.8497], ["O", 0.8514, 0.2502, 0.2556], ["Si", 0.4773, 0.762, 0.0666], ["Si", 0.8192, 0.4243, 0.7165], ["Si", 0.4493, 0.5287, 0.0697], ["O", 0.9478, 0.8843, 0.2439], ["N", 0.9133, 0.9659, 0.9402], ["O", 0.9397, 0.3224, 0.0596], ["O", 0.9296, 0.1283, 0.4214], ["Si", 0.3938, 0.3711, 0.2622], ["Ba", 0.3233, 0.9992, 0.0591], ["O", 0.8634, 0.8693, 0.7343], ["Si", 0.5341, 0.3365, 0.4642], ["Si", 0.8813, 0.8305, 0.8644], ["O", 0.9984, 0.5349, 0.9912], ["Si", 0.1073, 0.8046, 0.8164], ["O", 0.1302, 0.4968, 0.7609], ["N", 0.1666, 0.6847, 0.0503], ["O", 0.9922, 0.0908, 0.2119], ["Si", 0.445, 0.1497, 0.3307], ["O", 0.944, 0.7036, 0.1153], ["N", 0.7712, 0.1647, 0.0524], ["O", 0.1999, 0.2368, 0.118], ["Si", 0.8415, 0.0613, 0.5055], ["Si", 0.5052, 0.9167, 0.2712], ["O", 0.7454, 0.5516, 0.9629], ["O", 0.5652, 0.4678, 0.0449], ["Ba", 0.5458, 0.8812, 0.801], ["O", 0.5263, 0.0514, 0.2851], ["O", 0.3821, 0.4435, 0.1484], ["O", 0.3677, 0.9001, 0.2697], ["Si", 0.1859, 0.2324, 0.9787], ["Si", 0.0532, 0.9684, 0.2296], ["Si", 0.2182, 0.5952, 0.7291], ["Ba", 0.0569, 0.4912, 0.4903], ["Si", 0.0574, 0.9913, 0.9714], ["Si", 0.2816, 0.9642, 0.3583], ["O", 0.7202, 0.7477, 0.4949], ["O", 0.7454, 0.3857, 0.1271], ["N", 0.2116, 0.7083, 0.8224], ["Si", 0.7514, 0.2975, 0.569], ["Si", 0.4382, 0.1721, 0.876], ["O", 0.3761, 0.8077, 0.6623], ["N", 0.0736, 0.2712, 0.3293], ["Si", 0.8833, 0.7698, 0.2172], ["N", 0.535, 0.8744, 0.1407], ["N", 0.2086, 0.6358, 0.5926], ["O", 0.7064, 0.9445, 0.0056], ["O", 0.8852, 0.5878, 0.5178], ["Ba", 0.1298, 0.1465, 0.5308], ["O", 0.4882, 0.2087, 0.445], ["O", 0.1099, 0.1177, 0.9556], ["O", 0.9307, 0.3958, 0.7924], ["O", 0.3203, 0.0996, 0.3545], ["Si", 0.6622, 0.8701, 0.4703], ["O", 0.5172, 0.4325, 0.8086], ["O", 0.8706, 0.7006, 0.332], ["Si", 0.6648, 0.843, 0.0851], ["O", 0.583, 0.6372, 0.8169], ["O", 0.9338, 0.8011, 0.5253], ["O", 0.7019, 0.3381, 0.9217], ["O", 0.5394, 0.1992, 0.9695], ["O", 0.1073, 0.4254, 0.1531], ["N", 0.695, 0.3406, 0.6961]]}, "structure_after_r2scan": {"lattice_angstrom": [[11.787, -0.098, -0.244], [-0.098, 12.002, -0.074], [-0.244, -0.074, 11.835]], "sites_fractional": [["O", 0.3499, 0.9277, 0.4737], ["O", 0.7936, 0.1798, 0.568], ["O", 0.563, 0.856, 0.3681], ["O", 0.4824, 0.4178, 0.3627], ["Si", 0.3335, 0.6754, 0.6037], ["Si", 0.8322, 0.2753, 0.1255], ["Si", 0.8504, 0.7094, 0.4649], ["Si", 0.0311, 0.6656, 0.016], ["O", 0.3973, 0.555, 0.9405], ["O", 0.0689, 0.8517, 0.6944], ["N", 0.1175, 0.3465, 0.9327], ["Si", 0.552, 0.3422, 0.7136], ["O", 0.4444, 0.2487, 0.2258], ["N", 0.7427, 0.9788, 0.471], ["O", 0.7787, 0.5531, 0.7573], ["Si", 0.9482, 0.8842, 0.6317], ["Si", 0.4286, 0.8352, 0.5349], ["O", 0.9438, 0.0164, 0.6005], ["N", 0.3759, 0.7922, 0.9777], ["Si", 0.7933, 0.0434, 0.9682], ["O", 0.1001, 0.9553, 0.0975], ["Si", 0.0702, 0.3729, 0.7925], ["O", 0.6787, 0.3483, 0.4644], ["Si", 0.4634, 0.5566, 0.8163], ["O", 0.5593, 0.8723, 0.5726], ["O", 0.2719, 0.3563, 0.3059], ["Si", 0.0414, 0.4114, 0.0375], ["O", 0.765, 0.7496, 0.8765], ["O", 0.4635, 0.6439, 0.1357], ["O", 0.8639, 0.3928, 0.5976], ["O", 0.0994, 0.2853, 0.697], ["O", 0.1398, 0.9172, 0.8923], ["O", 0.4163, 0.0401, 0.8545], ["Si", 0.159, 0.3123, 0.2308], ["O", 0.4078, 0.7043, 0.4909], ["N", 0.3643, 0.5876, 0.7185], ["N", 0.992, 0.7473, 0.8922], ["O", 0.4973, 0.3695, 0.5873], ["O", 0.7146, 0.1002, 0.8615], ["Si", 0.6723, 0.202, 0.9465], ["Si", 0.6875, 0.4338, 0.0165], ["Si", 0.9644, 0.182, 0.305], ["O", 0.6044, 0.7473, 0.0057], ["Si", 0.2601, 0.7124, 0.9597], ["O", 0.4831, 0.2317, 0.7596], ["N", 0.1526, 0.9714, 0.3342], ["O", 0.3139, 0.2156, 0.928], ["O", 0.7622, 0.804, 0.172], ["Si", 0.7157, 0.622, 0.8553], ["O", 0.8537, 0.2481, 0.2567], ["Si", 0.4804, 0.759, 0.0673], ["Si", 0.8196, 0.4274, 0.726], ["Si", 0.4485, 0.5258, 0.0692], ["O", 0.9595, 0.8776, 0.2454], ["N", 0.911, 0.9646, 0.937], ["O", 0.9407, 0.3204, 0.0601], ["O", 0.9315, 0.121, 0.4215], ["Si", 0.3969, 0.3717, 0.2593], ["Ba", 0.3244, 0.9976, 0.049], ["O", 0.8575, 0.8631, 0.7311], ["Si", 0.5414, 0.3427, 0.4619], ["Si", 0.8787, 0.828, 0.863], ["O", 0.0, 0.532, 0.9958], ["Si", 0.1034, 0.8028, 0.8182], ["O", 0.1296, 0.4943, 0.7621], ["N", 0.1679, 0.6864, 0.0532], ["O", 0.9844, 0.0856, 0.2107], ["Si", 0.457, 0.1547, 0.3231], ["O", 0.9422, 0.7011, 0.1119], ["N", 0.7736, 0.163, 0.0493], ["O", 0.2009, 0.2331, 0.1202], ["Si", 0.8417, 0.0665, 0.51], ["Si", 0.5055, 0.923, 0.2671], ["O", 0.7376, 0.5484, 0.9679], ["O", 0.5612, 0.4592, 0.0494], ["Ba", 0.5407, 0.8786, 0.8037], ["O", 0.5335, 0.0561, 0.2749], ["O", 0.3775, 0.4466, 0.1485], ["O", 0.3663, 0.9092, 0.26], ["Si", 0.1861, 0.2317, 0.9803], ["Si", 0.0562, 0.9711, 0.2298], ["Si", 0.2121, 0.5957, 0.7277], ["Ba", 0.0474, 0.4931, 0.4852], ["Si", 0.0563, 0.992, 0.9707], ["Si", 0.2887, 0.972, 0.3549], ["O", 0.7196, 0.7494, 0.4797], ["O", 0.7478, 0.3819, 0.1273], ["N", 0.2065, 0.7074, 0.8228], ["Si", 0.7563, 0.306, 0.5716], ["Si", 0.434, 0.1707, 0.8718], ["O", 0.3709, 0.8066, 0.6564], ["N", 0.0779, 0.2634, 0.3318], ["Si", 0.889, 0.7669, 0.2157], ["N", 0.5389, 0.8738, 0.1409], ["N", 0.1969, 0.6352, 0.5916], ["O", 0.7051, 0.9441, 0.0041], ["O", 0.8841, 0.5976, 0.5224], ["Ba", 0.1337, 0.1463, 0.5374], ["O", 0.5086, 0.2125, 0.4372], ["O", 0.1087, 0.1172, 0.952], ["O", 0.931, 0.3961, 0.804], ["O", 0.3341, 0.1037, 0.3527], ["Si", 0.6601, 0.8708, 0.4736], ["O", 0.5163, 0.4351, 0.8039], ["O", 0.8766, 0.6965, 0.3288], ["Si", 0.6673, 0.8452, 0.0856], ["O", 0.5797, 0.6369, 0.8172], ["O", 0.9301, 0.8124, 0.5188], ["O", 0.6934, 0.3336, 0.9219], ["O", 0.5376, 0.1897, 0.9698], ["O", 0.1104, 0.4205, 0.1599], ["N", 0.6968, 0.3411, 0.6984]]}, "run_times": ["r²SCAN and HSE06 on the channel's crystal in our DFT code (4 atoms): 11 s on 16 vCPUs (Intel Xeon).", "melt, quench and vibrations of the glass with PET-MAD, 6 runs (112 atoms): 2,120 to 2,787 s each on 4 vCPUs (AMD EPYC).", "r²SCAN relaxation of the glass in our DFT code, 6 runs (112 atoms): 194 to 450 s each on 16 vCPUs (Intel Xeon).", "levels of the glass in our DFT code, once with HSE06 and twice with dielectric-dependent PBE0, 6 runs (112 atoms): 291 to 710 s each on 16 vCPUs (Intel Xeon).", "melt and quench of the insulator on the channel with PET-MAD, 10 runs (304 atoms): 687 to 2,940 s each on 16 vCPUs (AMD EPYC, Intel Xeon).", "r²SCAN relaxation of the stack in our DFT code, 10 runs (394 atoms): 501 to 1,030 s each on 16 vCPUs (Intel Xeon)."]}